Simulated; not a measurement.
{"film": "amorphous InGaZnO₄ (cooled at 270 K/ps)", "defect": "an oxygen vacancy", "method": "Plane-wave PAW DFT in VASP 6.6.1, with the potentials In_d, Ga_d_GW, Zn, O and H, at 450 eV, in a periodic amorphous cell of about 72 metal atoms, made self-consistent at the one k-point (¼, ¼, ¼). Each run begins with a rough one in PBEsol, which in a charged cell gives a BRMIX warning, as it starts from neutral atoms. Every run is a single point at a structure that r²SCAN relaxed in our DFT code, in a cell that a learned potential had quenched. A defect's structure is a minimum from a search about one site. It needn't be the lowest there, nor its charge the stable one. The cell has one defect for about 100 O, and a uniform background cancels any charge. Its O are matched to the perfect film's by the least movement, which also names any vacant site, and a distance from the defect is from the nearest of that site and its H. r²SCAN and LAK are meta-GGAs, and HSE06 is a screened hybrid. A shift is a core electron's binding energy, as XPS sees it, less its element's mean in the perfect cell. An initial-state shift has no hole, and is that of the depth of r²SCAN's 1s level, for the metals too. A shift with the hole comes from the cost in total energy of taking an electron from one atom's O 1s, In 3d, Ga 2p or Zn 2p shell and out of the cell, while the valence electrons relax, without spin, and the atoms and the other core electrons are held. That cost less the 1s level's depth is set against its mean over eight O, or two atoms of that metal, drawn at random from the perfect cell, and the difference is added to the initial-state shift. A defect's cell is aligned with the perfect one on the levels of the half of the atoms that lie furthest from the defect. The atoms described are any hydroxyl's O, the nearest metal to any H on metal and, where electrons are trapped, the nearby metal or pair of metals whose spheres gain most s electrons in r²SCAN. Beside an H, those must also match the metals that hold the electrons in our DFT code. If that leaves no O or no metal, the most changed one is added, which is that within 4 Å whose 1s level the defect moves most, up or down. In, Ga and Zn count as bonded to O within 2.65, 2.35 and 2.5 Å, and to H within 2.45, 2.2 and 2.25, and H to O within 1.3.", "film's_making": "The film is modelled by 8 cubic, periodic and stoichiometric cells of 168 atoms, with no surface and no hydrogen of their own. A learned potential cooled each from a melt, at 270 K/ps from 1,900 to 700 K, at no pressure. r²SCAN relaxed the cells to zero pressure, though a cube keeps a shear stress of about 1 GPa, and aged them: it put a vacancy (neutral, and +2) or a proton at each O, or a hydride beside each metal atom, relaxed, undid that and relaxed again, and kept any form that was over 0.04 eV lower with no O–O or metal–metal bond. A wider search can still find lower ones. A sputtered or ALD film isn't made so, and its structure may differ.", "known_errors": "An initial-state shift can have the wrong sign beside a defect: in our first 450 or so defects, r²SCAN's hole added 0.4 to 1.0 eV at a hydroxyl, and took 0.3 to 1.0 eV from a metal with trapped electrons, 0.2 ± 0.1 from a hydride's metal and 0.1 ± 0.2 from an O beside a vacancy. Beside a charged defect that was alone, with no free carriers, the shifts would be roughly 0.2 eV higher for each positive charge and lower for each negative one, which can be 100% of them, and that isn't added. The few drawn atoms leave the zero of the shifts with a hole unsure by about 0.04 eV, or 8% of a shift of 0.5 eV. In five defects' cells, a cutoff of 600 eV or four k-points moved r²SCAN's shifts by at most 0.01 eV, or 2% of their mean size. Between gases, such shifts were within about 5% of those of PySCF with all electrons, though each metal had only two or three gases. No larger cell was tried, and no second code has repeated a film.", "lab_check": "Against hydroxyls' measured O 1s shifts in eight crystalline hydroxides and oxyhydroxides, r²SCAN's were 14% (0.16 eV) off on average, mostly too small, which passes our bar of 25%. LAK's and HSE06's were 12% off. In amorphous InGaZnO₄, ZnGa₂O₄ and ZnAl₂O₄, seven separations of O 1s from a metal's line, less the same in that metal's own oxide, were 92% (0.23 eV) off in r²SCAN, which misses that bar, though the sources themselves scatter by 0.1 to 0.3 eV. The shifts of metal–metal bonds in GaSe and InSe had the right sign and were 33% too small, but are too few for a test. No shift at a vacancy or a hydride was checked.", "series": "XPS shifts: oxygen vacancies in amorphous InGaZnO₄ (cooled at 270 K/ps)", "cell": {"name": "cell 7, site 137", "atoms_with_no_defect": "In24 Ga24 Zn24 O96", "side_Å": 12.9, "film's_density_g/cm³": 5.75}, "charge": "0", "metals_about_the_vacant_site_in_the_perfect_film": "In2Zn2", "atoms_within_4_Å_of_the_defect_or_described_below,_by_their_numbers_in_this_cell,_xyz_in_Å": "the vacant site: 0.00 0.00 0.00; In 18: -0.29 -0.38 1.32; Zn 54: 0.14 -1.31 -1.47; Zn 65: -1.61 1.18 -0.35; O 81: 1.88 -0.66 1.94; O 84: -0.57 2.77 0.59; O 154: -1.41 -2.23 1.24; O 107: 1.02 -2.85 -0.64; O 135: 3.03 -0.38 -0.79; O 102: -2.50 0.45 1.89; O 117: 1.09 -0.55 -2.94; O 72: -1.28 2.02 -2.17; O 123: 0.01 0.81 3.17; O 140: 1.75 2.18 -1.72; Zn 61: 1.87 -2.45 1.12; Ga 42: 2.35 0.55 -2.26; O 137: -3.20 -0.36 -0.94; Zn 53: 0.20 3.30 -1.20; O 141: -1.38 -2.28 -2.31; In 15: 3.34 0.66 0.95; In 5: 0.47 2.68 2.34; In 21: -3.30 -1.42 0.93; O 125: 2.43 2.37 1.78", "about_this_form": ["This form is a minimum in r²SCAN, but not in HSE06. Relaxing it in HSE06 in our DFT code led to another structure, with a move of 0.6 Å. All values here, HSE06's included, are at r²SCAN's structure.", "In r²SCAN this form's highest filled level lies 0.3 to 0.7 eV under the conduction edge. ", "The film doesn't go back once this defect is undone, so its changes include a lasting rearrangement."], "atoms": [{"line": "O 1s of atom 140", "is": "the most changed O within 4 Å", "neighbours_(and_how_many_O_each_metal_has)": "Ga at 1.82 Å (4 O), Ga at 1.86 Å (4 O), Zn at 1.98 Å (5 O)", "from_the_defect_Å": 3.28, "in_the_perfect_film": "Ga at 1.90 Å (4 O), Ga at 1.91 Å (4 O), Zn at 2.11 Å (5 O), In at 2.27 Å (5 O)", "moved_from_there_Å": 0.31, "initial-state_shift_in_r²SCAN_eV": -0.25, "of_which_the_change_from_the_perfect_film_eV": -0.61, "shift_with_the_hole_eV": {"r²SCAN": 0.05, "LAK": 0.05, "HSE06": 0.04}}, {"line": "In 3d of atom 18", "is": "a metal with a share of the trapped electrons", "neighbours": "O at 2.17, 2.22, 2.28 and 2.42 Å; nearest metal Zn at 2.64 Å", "from_the_defect_Å": 1.41, "in_the_perfect_film": "O at 2.10, 2.18, 2.19, 2.21, 2.22 and 2.26 Å; nearest metal Zn at 3.02 Å", "moved_from_there_Å": 0.78, "s_electrons_gained_in_r²SCAN": 0.16, "initial-state_shift_in_r²SCAN_eV": 0.38, "of_which_the_change_from_the_perfect_film_eV": 0.47, "shift_with_the_hole_eV": {"r²SCAN": -0.22, "LAK": -0.21, "HSE06": -0.3}}], "other_atoms_within_4_Å": {"columns": "the atom (and its neighbours), its distance from the defect in Å, its initial-state shift in r²SCAN, and the change in that from the perfect film, in eV", "rows": ["Zn 54 (3 O, was 4 O) 1.98 0.38 0.65", "Zn 65 (4 O, was 6 O) 2.03 0.58 0.76", "O 81 (In3Zn) 2.78 0.25 -0.05", "O 84 (InZn3) 2.89 -0.24 0.05", "O 154 (In3Zn) 2.92 -0.14 -0.08", "O 107 (InGaZn2) 3.10 0.01 -0.03", "O 135 (InGaZn) 3.15 0.01 0.10", "O 102 (In3Zn, was In3Zn2) 3.16 -0.29 -0.02", "O 117 (GaZn2) 3.19 -0.39 0.11", "O 72 (GaZn3) 3.23 0.03 0.09", "O 123 (In4) 3.27 0.21 0.08", "Zn 61 (4 O) 3.28 -0.08 -0.07", "Ga 42 (4 O) 3.31 -0.28 -0.23", "O 137 (In2GaZn) 3.36 0.67 0.04", "Zn 53 (5 O) 3.52 -0.15 -0.18", "O 141 (Ga2Zn) 3.53 0.14 -0.04", "In 15 (5 O) 3.53 0.39 0.10", "In 5 (4 O) 3.58 0.03 -0.10", "In 21 (5 O) 3.71 0.17 0.11", "O 125 (In2Ga) 3.83 0.38 -0.07"]}, "initial-state_shifts_in_r²SCAN_of_the_cell's_95_O": {"mean_change_from_the_perfect_film_of_the_13_within_4_Å_eV": -0.03, "greatest_eV": {"here": 0.67, "at_the_same_sites_in_the_perfect_film": 0.7}, "number_over_+0.8_eV": {"here": 0, "at_the_same_sites_in_the_perfect_film": 0}}, "mean_seconds_for_one_hole_on_16_vCPUs,_with_the_last_two_starting_from_r²SCAN's_orbitals": {"the start in PBEsol": 230, "r²SCAN": 436, "LAK": 496, "HSE06": 2522}, "run_times": ["r²SCAN ground state, with core levels and field gradients, in VASP, 2 runs (167 to 168 atoms): 670 to 680 s each on 16 vCPUs (AMD EPYC).", "single points with a core hole in r²SCAN, then LAK, then HSE06, in VASP, 2 runs (167 atoms): 3,667 to 3,702 s each on 16 vCPUs (Intel Xeon).", "LAK ground state, with core levels and field gradients, in VASP (167 atoms): 874 s on 16 vCPUs (AMD EPYC).", "HSE06 ground state, with core levels and field gradients, in VASP (167 atoms): 2,719 s on 16 vCPUs (AMD EPYC)."]}